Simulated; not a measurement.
{"formula": "CaY2O4", "space_group": "Fd-3m", "property": "pair of antisites", "of": {"defect": "Ca and Y on each other's sites", "charge": 0}, "method": {"name": "r²SCAN supercell, relaxed in a fixed cell", "program": "dft", "known_error": "It wasn't checked against measurement; in our tests larger cells changed it by up to 0.52 eV, and may change it by more where the two atoms aren't neighbours or leave their sites."}, "notes": ["Two nearby atoms of unlike elements, from among Ca and Y, were exchanged in a supercell of 84 atoms that repeats every 11.8 Å, and all atoms were relaxed in the fixed cell.", "Only the neutral defect was calculated, though in a crystal with a gap a charged one may cost less.", "The remaining notes are on the crystal's structure and ground state.", "The gap in r²SCAN is typically 20 to 30% too narrow, by our tests."], "structure": {"origin_choice": 2, "cell": {"a": 9.6}, "sites": [["Ca", "8a", 0.125, 0.125, 0.125], ["Y", "16d", 0.5, 0.5, 0.5], ["O", "32e", 0.263, 0.263, 0.263]], "relaxed_in": "r²SCAN", "starting_structure": "a calculated one from the Materials Project"}, "values": {"energy_to_exchange_two_nearby_atoms_eV": 0.48}, "ground_state": {"method": "r²SCAN", "program": "dft", "energy_above_hull_meV_per_atom": 57, "magnetic_order": "none"}, "notes_on_the_results": {"notes": ["The pair is Ca–Y (3.98 Å), whose exchange takes 0.48 eV.", "The mean distance to the atoms that were nearest to each site goes from 2.29 to 2.19 Å with Y on Ca's site (4 O) and from 2.28 to 2.37 Å with Ca on Y's site (6 O).", "The crystal's gap in r²SCAN is 4.80 eV, and the swap leaves no level deep in it, and no free electrons or holes.", "A learned potential (PET-OMat) gave DFT its first guess, and found no other low minimum by pushing the atoms around this pair, leaving aside any in which it goes back."]}, "run_times": {"this_property": ["The learned potential PET-OMat, relaxations of a supercell with an antisite pair (84 atoms, 1 defect position): 33 s on 16 vCPUs (Intel Xeon).", "r²SCAN relaxation in a fixed cell, 2 runs (84 atoms, 5 k-points): 28 s (5 steps) and 35 s (4 steps) on 16 vCPUs.", "r²SCAN single point, 3 runs (84 atoms): from 27 s (5 k-points, spin-polarised) to 46 s (16 k-points) on 16 vCPUs (AMD EPYC), summing to 1.9 min.", "r²SCAN single point, 2 runs (14 atoms): 7 s (30 k-points) and 8 s (96 k-points) on 4 vCPUs (AMD EPYC).", "Together these used 57 vCPU-minutes.", "Its runs, timed or not, include those on the perfect crystal."]}}